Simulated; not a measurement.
{"formula": "K3LiPtO4", "space_group": "C2/c", "property": "effective masses", "method": {"name": "r²SCAN without spin–orbit coupling or phonons, as the bare bands' conductivity masses, averaged over each edge's carriers at 300 K", "program": "The DFT code and BoltzTraP2 26.3.1"}, "notes": ["A carrier's mass is the harmonic mean over directions.", "The distance to the next band is the least at one k-point, among the states within 0.1 eV of the edge.", "Spin–orbit coupling on its heavy atoms can change the masses markedly.", "The moments are held in their order, which a real crystal may have lost at 300 K. Another order, even of nearly the same energy, can halve or double a heavy mass.", "Values are capped at 50 mₑ. A heavier mass is only rough, and the interpolation's noise can make it far too light.", "Coordinates of k are in the reciprocal axes of the conventional cell.", "The remaining notes are on the crystal's structure and ground state.", "The magnetic orders were compared without spin–orbit coupling, which is strong on Pt, and can change which is lowest.", "r²SCAN can choose the wrong magnetic order, or give one to a crystal that really has none."], "caution": "Some of these results are doubtful; see the notes after them.", "structure": {"cell": {"a": 10.662, "b": 9.626, "c": 5.852, "beta": 104.22}, "sites": [["K", "4e", 0, 0.092, 0.25], ["K", "8f", 0.1595, 0.4073, 0.4837], ["Li", "4e", 0, 0.7728, 0.25], ["Pt", "4c", 0.25, 0.25, 0], ["O", "8f", 0.0909, 0.3262, 0.0272], ["O", "8f", 0.1541, 0.139, 0.7258]], "relaxed_in": "r²SCAN", "starting_structure": "a calculated one from the Open Quantum Materials Database"}, "values": {"electron_mass_mₑ": 22, "electron_masses_by_direction_mₑ": {"along a": 14, "along b": 18, "normal to the ab plane": "over 50"}, "electron_density_of_states_mass_mₑ": 20, "effective_density_of_conduction_states_at_300_K_per_cm3": 2.3e+21, "conduction_bottom_at": "zone-boundary point k = (0, 0, 0.5)", "distance_to_the_next_conduction_band_of_its_spin_eV": 0.09, "hole_mass_mₑ": 21, "hole_masses_by_direction_mₑ": {"at 23° from [101]": 10, "along b": 21, "at 10° from [10−1]": "over 50"}, "hole_density_of_states_mass_mₑ": 17, "effective_density_of_valence_states_at_300_K_per_cm3": 1.8e+21, "valence_top_at": "zone-boundary point k = (0.5, 0.5, −0.5)", "distance_to_the_next_valence_band_of_its_spin_eV": 0.15}, "ground_state": {"method": "r²SCAN", "program": "dft", "energy_above_hull_meV_per_atom": 0, "magnetic_order": "antiferromagnetic"}, "notes_on_the_results": {"notes": ["The conduction band comes within 0.02 eV of its bottom at the zone-boundary point k = (0.5, 0.5, −0.5) too.", "Electrons, whose edge lies at the zone-boundary point k = (0, 0, 0.5): 13.9 mₑ along a, 17.5 along b and 180 normal to the ab plane, with a harmonic mean of 22.2. Their band comes within 0.02 eV of that edge at the zone-boundary point k = (0.5, 0.5, −0.5), where the gap counts as direct. Their density-of-states mass, with all bands and valleys, is 20.1 mₑ. At the edge's own wavevector, the next band of its spin lies 0.18 eV higher. Among the states within 0.1 eV of the edge, that vertical distance falls to about 0.09 eV.", "The valence band comes within 0.02 eV of its top at the zone-boundary point k = (0.5, 0.5, −0.5) too.", "Holes, whose edge lies at the zone-boundary point k = (0.5, 0.5, −0.5): 10.5 mₑ at 23° from [101], 20.8 along b and 520 at 10° from [10−1], with a harmonic mean of 20.7. Their band comes within 0.02 eV of that edge at the zone-boundary point k = (0.5, 0.5, −0.5), where the gap counts as direct. Their density-of-states mass, with all bands and valleys, is 17.4 mₑ. At the edge's own wavevector, the next band of its spin lies 0.30 eV lower. Among the states within 0.1 eV of the edge, that vertical distance falls to about 0.15 eV.", "The gap of these bands, 0.31 eV, is well under HSE06's, 1.53, but HSE06 can overstate the gaps of such compounds, so either may be the nearer.", "The real crystal may be a metal, without these band edges.", "The remaining notes are on the crystal's structure and ground state.", "Without a U, the gap in r²SCAN of a compound with moments on an open d shell can be several times too narrow."], "on_the_method": {"known_error": "We have no test on magnets or on bands as narrow as its electrons' and holes', whose masses depend strongly on the functional, and whose real carriers often hop as small polarons."}}, "run_times": {"this_property": ["r²SCAN single point with band energies, 4 runs (18 atoms, 144 k-points, spin-polarised): from 26 s (bands at 92 k-points) to 72 s (bands at 320 k-points) on 16 vCPUs, summing to 3.4 min.", "BoltzTraP2, band interpolation and Boltzmann transport (18 atoms, 8 bands, 361 irreducible k-points): 4 s on 4 vCPUs (Intel Xeon).", "Together these used 55 vCPU-minutes."]}}